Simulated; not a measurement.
{"formula": "Zn2AlO2N", "space_group": "Cmc2_1", "property": "Seebeck coefficient against doping and temperature", "of": {"carriers": "holes"}, "method": {"name": "Boltzmann equation at a constant relaxation time, on HSE06's bands with spin–orbit coupling, as our own script fitted them to its levels and r²SCAN's", "program": "The DFT code and BoltzTraP2 26.3.1", "known_error": "In our only tests with gaps over 1 eV in r²SCAN, on three oxides and TiCoSb, whose gaps reach 2.2 eV, it fell short of all 14 measured coefficients, typically by a third."}, "notes": ["BoltzTraP2 interpolated the bands from 144 k-points that symmetry leaves distinct, and misses further points near the edges by about 3 meV.", "Each mass is that of one parabolic band with as many holes and the same conductivity or Seebeck coefficient.", "The values without an axis are for grains of all orientations side by side.", "While one sign of carrier conducts, the coefficient depends on how the relaxation time changes with energy, and not on its length. The second set of values has scattering in proportion to the density of states, which in doped crystals missed measurements by more, nearly always falling short, and sometimes had the wrong sign.", "Doping only moves the Fermi level in the static crystal's bands, which is crude at 10²¹ per cm³. Phonon drag and polarons are left out, and whether the crystal can be so doped or so heated isn't calculated.", "The remaining notes are on the crystal's structure and ground state.", "The gap of an oxide of Zn, Cd, In or tetravalent Sn in r²SCAN is often half the real one."], "structure": {"cell": {"a": 9.463, "b": 5.531, "c": 5.169}, "sites": [["Zn", "8b", 0.1594, 0.1751, 0], ["Al", "4a", 0, 0.3406, 0.4963], ["O", "8b", 0.1551, 0.1761, 0.6045], ["N", "4a", 0, 0.3548, 0.1405]], "relaxed_in": "r²SCAN", "starting_structure": "a calculated one from the Alexandria database"}, "values": {"net_doping_per_cm3": [1e+18, 1e+19, 1e+20, 1e+21], "seebeck_coefficient_microvolt_per_K": {"300 K": [582, 385, 197, 85], "600 K": [723, 525, 332, 178], "900 K": [816, 618, 421, 240]}, "seebeck_coefficient_with_scattering_by_density_of_states_microvolt_per_K": {"300 K": [529, 332, 142, -11], "600 K": [627, 429, 233, 56], "900 K": [702, 504, 307, 120]}, "seebeck_coefficient_by_axis_microvolt_per_K": {"a": {"300 K": [613, 416, 229, 146], "600 K": [806, 608, 415, 252], "900 K": [884, 686, 488, 298]}, "b": {"300 K": [605, 407, 219, 129], "600 K": [774, 577, 384, 224], "900 K": [860, 662, 465, 278]}, "c": {"300 K": [575, 378, 189, 60], "600 K": [692, 494, 300, 137], "900 K": [774, 576, 379, 197]}}, "conductivity_over_relaxation_time_1e18_per_ohm_m_s": {"300 K": [0.021, 0.21, 1.9, 12], "600 K": [0.013, 0.13, 1.2, 9.6], "900 K": [0.0084, 0.084, 0.83, 7.3]}, "conductivity_over_relaxation_time_by_axis_1e18_per_ohm_m_s": {"a": {"300 K": [0.0062, 0.062, 0.62, 6.0], "600 K": [0.0061, 0.061, 0.61, 6.1], "900 K": [0.0058, 0.058, 0.58, 5.8]}, "b": {"300 K": [0.0069, 0.069, 0.68, 5.8], "600 K": [0.0058, 0.058, 0.57, 5.3], "900 K": [0.0048, 0.048, 0.48, 4.6]}, "c": {"300 K": [0.049, 0.49, 4.5, 25], "600 K": [0.027, 0.26, 2.5, 17], "900 K": [0.015, 0.15, 1.4, 12]}}, "fermi_level_below_the_valence_band_top_eV": {"300 K": [-0.12, -0.06, 0.01, 0.12], "600 K": [-0.31, -0.19, -0.07, 0.07], "900 K": [-0.54, -0.36, -0.18, 0.01]}, "conductivity_mass_in_electron_masses": {"300 K": [1.4, 1.4, 1.4, 2.3], "600 K": [2.2, 2.2, 2.3, 2.9], "900 K": [3.4, 3.4, 3.4, 3.9]}, "seebeck_mass_in_electron_masses": {"300 K": [2.0, 2.0, 2.0, 3.0], "600 K": [2.9, 3.0, 3.1, 3.9], "900 K": [4.0, 4.0, 4.1, 4.5]}, "highest_power_factor_over_relaxation_time_1e10_W_per_m_K2_s": {"300 K": 8.9, "600 K": 30, "900 K": 42}, "doping_at_that_power_factor_per_cm3": {"300 K": 1e+21, "600 K": 1e+21, "900 K": 1e+21}, "seebeck_coefficient_at_that_power_factor_microvolt_per_K": {"300 K": 85, "600 K": 178, "900 K": 240}, "with_a_coefficient_of_at_least_100_microvolt_per_K": {"highest_power_factor_over_relaxation_time_1e10_W_per_m_K2_s": {"300 K": 8.0}, "doping_at_that_power_factor_per_cm3": {"300 K": 2e+20}, "seebeck_coefficient_at_that_power_factor_microvolt_per_K": {"300 K": 141}}, "gap_of_these_bands_eV": 3.31}, "ground_state": {"method": "r²SCAN", "program": "dft", "energy_above_hull_meV_per_atom": 10, "magnetic_order": "none"}, "notes_on_the_results": {"notes": ["The bands are r²SCAN's, corrected by a fit to HSE06's own levels at 48 k-points. Near the edges the fit misses a point that is left out of it by about 3 meV, on average.", "The bands have a gap of 3.31 eV, against a gap of 2.29 eV in r²SCAN with spin–orbit coupling.", "Within 0.3 eV of their top, the valence bands have maxima at Γ (one valley), at the zone-boundary point k = (0, 0, 0.5) (one valley, shared by 2 bands, 0.16 eV lower), at Γ (one valley, 0.17 eV lower), at a point near k = (0.01, 0.37, 0) (2 valleys, 0.20 eV lower) and further off at other points. Here k is in the reciprocal axes of the conventional cell. Valleys with a barrier of under 15 meV between them count as one.", "The highest power factor is sought among the dopings of 10¹⁷ to 10²¹ per cm³ that give the coefficient the carriers' own sign, and leave the Fermi level within 0.5 eV of the gap. At 300, 600 and 900 K it is still rising at one of those limits. At 300 K its coefficient is under 100 μV/K in size, so the carriers' own conduction of heat would leave a poor thermoelectric."]}, "run_times": {"this_property": ["r²SCAN+SOC single point with band energies, 6 runs (12 atoms, 72 k-points): from 8 s (bands at 19 k-points) to 18 s (bands at 66 k-points) on 16 vCPUs (AMD EPYC), summing to 70 s.", "Gaussian-process model of a hybrid's correction to the bands, 3 runs: 1 to 2 s each on 4 vCPUs, summing to 4 s.", "HSE06+SOC single point with band energies, 2 runs (12 atoms, 36 k-points, light settings): 96 s (bands at 20 k-points) and 2.0 min (bands at 16 k-points) on 16 vCPUs (AMD EPYC).", "BoltzTraP2, band interpolation and Boltzmann transport (12 atoms, 12 bands, 144 irreducible k-points): 6 s on 4 vCPUs (Intel Xeon).", "BoltzTraP2, band interpolation and search for valleys (12 atoms, 12 bands, 144 irreducible k-points): 3 s on 4 vCPUs (Intel Xeon).", "Together these used 78 vCPU-minutes."]}}